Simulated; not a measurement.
{"material": "amorphous Hf₅₆Ba₄₄ oxynitride with 33% N", "family": "amorphous high-κ oxides", "design": {"base": "Hf", "second": "Ba", "second_percent": 44, "third": null, "third_percent": 0, "fourth": null, "fourth_percent": 0, "nitrogen": 33}, "nominal_atomic_percent": {"Ba": 18.81, "Hf": 23.94, "N": 18.89, "O": 38.36}, "method": "The learned potential PET-MAD-S 1.6 cooled 6 melts of about 99 atoms (starting temperature 4500 K) at 99 K/ps, with its pressure corrected to DFT's, to 45% of their starting temperature, and then to 300 K in a few ps. r²SCAN+rVV10 then relaxed each glass's atoms and volume at 0 K. Springs kept the hot anions from pairing. So fast a quench leaves more disorder than a real glass has, and the composition may really crystallise or unmix. VASP then calculated the cells in r²SCAN+rVV10 at one k-point, without spin. A cell counts as relaxed if no force is over 0.15 eV/Å. A learned potential proposes how the ions follow a strain or a field, and directions in which it slides are pinned. That can leave one cell's modulus a fifth too high. The moduli are Voigt's averages, an upper bound. Neighbours are counted within 1.32 times the cation's usual distance to its three nearest anions, and their means are over the cations. The mean bond length averages each kind of bond's median. The formation energy is from the elements' crystals and molecules, whose runs had their own cutoff and k-meshes, with no correction. The electrons' responses are plain r²SCAN's. The spectrum is of independent electrons on a finer mesh, with the empty bands raised by HSE06's shift. Tauc's line is fitted where α is 30,000 to 200,000 per cm, and no gap is given where it ends well below the cells' lowest transitions. The index is at 633 nm, from ε∞ in a finite field, with that spectrum's dispersion.", "check_against_measurements": {"summary": "Against measurements on dense films and bulk glasses of oxides and oxynitrides, this method's mean error, and its root-mean-square error in a change, were: density 1% low and 5% (45 cases); Young's modulus 18% low and 21% (29 cases); index 1% high and 3% (34 cases); dielectric constant κ 3% low and 37% (76 cases); Tauc gap 13% low and 23% (31 cases, and 1 with no value). Over amorphous materials of all sorts, they were 1% high and 2% for 50 bond lengths, and 1% high and 13% for 53 coordination numbers. No formation energy or thermal conductivity was compared.", "properties": {"density": {"bar": "met", "least_change_taken_as_resolved": "12%"}, "Young's modulus": {"bar": "missed, with an error in a change of 21% (23% among films), against a bar of 11% and 64% for predicting no change", "least_change_taken_as_resolved": "26%"}, "refractive index": {"bar": "missed, with an error in a change of 4.1% among films, against a bar of 3.5% and 19% for predicting no change", "least_change_taken_as_resolved": "7%"}, "dielectric constant κ": {"bar": "missed, with an error in a change of 37% (45% among films), against a bar of 15% and 90% for predicting no change", "least_change_taken_as_resolved": "57%"}, "Tauc gap": {"bar": "missed, with an error in a change of 23%, against a bar of 9% and 39% for predicting no change", "least_change_taken_as_resolved": "26%"}, "mean bond length": {"bar": "missed, with an error in a change of 2.7% among films, against a bar of 2% and 22% for predicting no change", "least_change_taken_as_resolved": "4%"}, "mean coordination number": {"bar": "missed, with an error in a change of 13% (15% among films), against a bar of 10% and 69% for predicting no change", "least_change_taken_as_resolved": "17%"}}}, "density_g_per_cm3": {"mean": 7.323, "standard_error": 0.099, "cells": 6}, "youngs_modulus_gpa": {"mean": 74.425, "standard_error": 5.144, "cells": 6}, "refractive_index": {"mean": 2.126, "standard_error": 0.029, "cells": 4}, "static_dielectric_constant": {"mean": 16.784, "standard_error": 1.001, "cells": 4}, "tauc_gap_ev": {"mean": 3.434, "standard_error": 0.079, "cells": 4}, "mean_coordination": {"mean": 5.759, "standard_error": 0.054, "cells": 6}, "mean_bond_length_angstrom": {"mean": 2.429, "standard_error": 0.005, "cells": 6}, "formation_energy_ev_per_atom": {"mean": -2.788, "standard_error": 0.01, "cells": 6}, "reuss_lower_bound_on_youngs_modulus_gpa": 67.355, "neighbours": {"Ba": {"N": {"number": 1.658, "median_distance_angstrom": 2.937}, "O": {"number": 4.82, "median_distance_angstrom": 2.722}}, "Hf": {"N": {"number": 2.261, "median_distance_angstrom": 2.103}, "O": {"number": 2.937, "median_distance_angstrom": 2.081}}, "N": {"Ba": {"number": 1.643, "median_distance_angstrom": 2.937}, "Hf": {"number": 2.866, "median_distance_angstrom": 2.103}}, "O": {"Ba": {"number": 2.357, "median_distance_angstrom": 2.722}, "Hf": {"number": 1.837, "median_distance_angstrom": 2.081}}}, "spectrum": {"note": "Near and below the gap it includes the defect states that so fast a quench leaves.", "photon_energy_ev": [2.4, 2.9, 3.4, 3.9, 4.4, 4.9, 5.4, 5.9, 6.4], "epsilon_2": [0.012, 0.02, 0.094, 0.352, 1.137, 2.13, 2.899, 3.468, 3.98]}, "notes_on_the_results": {"remarks": ["HSE06's highest filled and lowest empty levels at Γ, which may be a defect's, lie 3.06, 2.37, 2.63, 3.17 eV apart in the cells. It puts the six levels on each side of the gap 0.78 eV further apart, on average, than r²SCAN does.", "Tauc's line is fitted to the cells' mean r²SCAN spectrum of independent electrons, raised by that much, where α is 30,000 to 200,000 cm⁻¹. α first reaches 10,000 cm⁻¹ at 3.55 eV and 100,000 cm⁻¹ at 4.40 eV.", "The cells' own indices are 2.110, 2.208, 2.106, 2.079, and those cells' mean density is 7.289 g/cm³."]}, "run_times": ["melt and quench on the learned potential PET-MAD-S 1.6 (with VASP's single points, to correct its pressure), 6 runs (96 to 103 atoms): 4,354 to 11,588 s each on 4 vCPUs (AMD EPYC, Intel Xeon).", "r²SCAN+rVV10 relaxation in VASP, 6 runs (96 to 103 atoms): 647 to 1,199 s each on 16 vCPUs (AMD EPYC).", "r²SCAN response to a field in VASP, 4 runs (96 to 103 atoms): 2,069 to 4,391 s each on 16 vCPUs (AMD EPYC, Intel Xeon).", "r²SCAN+rVV10 force constants in VASP, 4 runs (96 to 103 atoms): 705 to 1,352 s each on 16 vCPUs (AMD EPYC, Intel Xeon).", "r²SCAN+rVV10 elastic constants in VASP, 6 runs (96 to 103 atoms): 1,520 to 3,340 s each on 16 vCPUs (AMD EPYC, Intel Xeon).", "HSE06 levels in VASP, 4 runs (96 to 103 atoms): 320 to 754 s each on 16 vCPUs (AMD EPYC).", "r²SCAN optical spectrum in VASP, 4 runs (96 to 103 atoms): 841 to 2,044 s each on 16 vCPUs (AMD EPYC, Intel Xeon)."]}